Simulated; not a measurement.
{"formula": "Sc6MnPt5", "space_group": "Immm", "property": "altermagnetism and spin splitting", "method": {"name": "r²SCAN", "program": "dft", "known_error": "Its classing of a given order agreed with a second analysis for all 137 antiferromagnets in our tests, so it is as sure as the calculated order and structure."}, "notes": ["The values leave out spin–orbit coupling.", "The remaining notes are on the crystal's structure and ground state.", "r²SCAN can give a metal moments that are too large, or that the real one lacks, and can choose the wrong order."], "values": {"is_altermagnet": false, "largest_spin_moment_within_a_sphere_μB": 4.14}, "structure": {"cell": {"a": 4.633, "b": 6.608, "c": 14.126}, "sites": [["Sc", "4g", 0, 0.2642, 0], ["Sc", "8l", 0, 0.2452, 0.3298], ["Mn", "2b", 0, 0.5, 0.5], ["Pt", "2c", 0.5, 0.5, 0], ["Pt", "4i", 0, 0, 0.1464], ["Pt", "4j", 0.5, 0, 0.3249]], "relaxed_in": "r²SCAN", "starting_structure": "a calculated one from the Alexandria database"}, "ground_state": {"method": "r²SCAN", "program": "dft", "energy_above_hull_meV_per_atom": 26, "magnetic_order": "antiferromagnetic"}, "notes_on_the_results": {"notes": ["In the calculated order, spins are parallel out to 8.07 Å, and opposed in all of the Mn–Mn pairs at 8.13 Å and in none at 9.27 Å. The real crystal's pattern can be another.", "It isn't an altermagnet, since a translation takes one spin's atoms to the other's, which makes the two spins' bands the same at every k-point. None of the orders that were searched is one."]}}